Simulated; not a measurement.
{"material": "amorphous B₃₇H₃₂N₃₁ at 2.618 g/cm³", "nominal_atomic_percent": {"B": 37.0, "H": 32.0, "N": 31.0}, "how_its_cells_were_made": "Learned potentials (NEPs) cooled 6 melts of about 129 atoms (starting temperature 4000 K) at 35 K/ps, at the stated density. Of several coolings of each, the amorphous one of lowest energy was annealed by the learned potential PET-MAD. The amorphous ones were 3 from NEP89. VASP, in r²SCAN+rVV10 without spin, then relaxed each glass's atoms at 0 K. Springs hindered gas molecules from forming while it was hot. The density is an input. So fast a quench leaves far more dangling bonds than a real film has, and the composition may really crystallise or unmix.", "cell": "Number 2 of 3. One cell's values scatter about the glass's.", "atoms_in_the_cell": {"B": 48, "H": 42, "N": 40}, "structure": {"method": "A learned potential's quench, last relaxed in r²SCAN+rVV10 by our DFT code.", "cubic_cell_side_angstrom": 8.927, "positions_angstrom": {"B": [[2.03, 0.23, 7.33], [2.84, 7.78, 8.68], [6.88, 4.94, 4.04], [6.71, 7.52, 0.32], [1.52, 6.16, 1.02], [7.64, 3.96, 5.11], [6.16, 4.87, 7.0], [6.43, 3.59, 0.07], [4.88, 3.89, 0.72], [0.88, 2.28, 8.14], [3.68, 6.68, 3.39], [8.83, 4.36, 0.36], [3.24, 2.56, 1.76], [1.44, 7.37, 3.47], [4.33, 5.74, 8.16], [7.13, 7.37, 6.82], [2.57, 0.79, 5.68], [3.07, 0.03, 4.34], [5.72, 5.06, 8.67], [1.36, 4.53, 5.32], [4.96, 8.15, 7.75], [5.68, 2.67, 1.64], [3.56, 3.44, 4.12], [2.07, 5.94, 7.31], [0.39, 3.25, 3.49], [5.76, 1.39, 7.48], [7.46, 1.65, 4.28], [1.0, 1.69, 2.86], [8.52, 8.49, 4.11], [7.89, 1.52, 8.41], [7.39, 2.88, 1.99], [3.85, 4.71, 6.11], [5.47, 2.75, 5.55], [8.84, 7.79, 1.78], [3.0, 8.15, 6.47], [8.85, 0.78, 6.3], [7.54, 2.86, 6.8], [0.25, 7.51, 8.08], [8.6, 5.25, 7.08], [0.72, 7.44, 5.99], [1.89, 0.78, 0.83], [4.57, 0.45, 0.95], [5.27, 7.64, 5.37], [4.94, 1.51, 3.44], [4.24, 4.78, 1.98], [3.5, 1.94, 8.23], [6.78, 0.09, 2.3], [4.94, 6.93, 1.15]], "H": [[4.2, 0.47, 3.97], [6.56, 5.73, 1.57], [7.68, 0.4, 8.37], [3.14, 5.79, 3.97], [0.41, 5.27, 1.07], [2.27, 5.28, 1.16], [1.44, 2.48, 3.74], [3.45, 1.52, 5.88], [0.41, 2.76, 5.44], [5.41, 7.69, 3.3], [4.74, 3.43, 7.27], [2.96, 3.76, 8.9], [0.73, 4.1, 2.75], [0.83, 0.19, 0.94], [8.41, 5.15, 8.4], [1.54, 1.35, 5.46], [5.91, 4.6, 3.43], [6.01, 5.9, 6.45], [7.63, 6.61, 2.89], [1.42, 3.15, 0.82], [5.57, 6.24, 4.03], [7.15, 7.13, 4.83], [8.01, 5.09, 2.27], [2.5, 6.48, 5.37], [5.12, 1.76, 6.36], [1.34, 4.11, 7.37], [6.19, 3.25, 2.64], [3.55, 2.49, 7.21], [7.25, 0.77, 1.47], [8.55, 1.76, 0.45], [6.21, 0.16, 4.34], [6.62, 1.95, 1.29], [8.3, 6.47, 0.52], [6.4, 0.67, 6.82], [0.96, 0.66, 3.41], [2.69, 2.96, 5.83], [8.77, 5.74, 3.58], [2.92, 8.27, 1.84], [1.35, 5.42, 4.54], [2.34, 4.28, 2.71], [4.19, 5.57, 5.39], [6.52, 5.7, 4.85]], "N": [[6.37, 7.79, 7.89], [1.05, 7.0, 2.13], [6.95, 2.6, 5.36], [2.13, 6.96, 6.19], [4.18, 7.11, 8.68], [6.7, 2.44, 8.02], [4.67, 0.83, 8.37], [4.66, 2.61, 4.33], [0.63, 8.62, 7.03], [4.55, 1.68, 2.0], [1.59, 6.81, 8.57], [2.03, 1.36, 8.3], [4.98, 7.11, 4.03], [6.68, 7.69, 5.52], [5.65, 8.32, 1.41], [6.18, 6.15, 0.74], [8.48, 6.72, 6.93], [1.94, 1.87, 1.81], [2.76, 7.87, 3.56], [1.08, 4.9, 6.78], [7.96, 8.27, 2.79], [0.48, 7.5, 4.55], [7.63, 3.84, 0.98], [5.09, 3.9, 6.45], [2.76, 3.84, 5.3], [0.98, 3.49, 8.88], [8.27, 2.31, 3.02], [7.88, 5.64, 3.12], [3.05, 8.74, 0.94], [4.43, 8.01, 6.39], [3.61, 3.07, 0.36], [7.56, 4.36, 6.62], [8.79, 2.01, 7.1], [0.24, 3.61, 4.91], [6.28, 0.85, 3.58], [8.32, 0.68, 4.99], [8.26, 7.49, 0.44], [4.12, 6.15, 2.1], [3.26, 3.83, 2.73], [3.31, 5.19, 7.41]]}}, "density": {"method": "It's an input.", "g_per_cm3": 2.62}, "pressure": {"method": "The static pressure at that density, in r²SCAN+rVV10 by our DFT code.", "known_error": "It was within 1.5 GPa of VASP's in 19 films. It depends on the quench, and isn't a prediction of a deposited film's stress.", "caution": "Some of these results are doubtful; see the notes after them.", "gpa": 24.0, "notes_on_the_results": {"caution": ["At this density the quenched network is strongly compressed, so the values below aren't those of a film that is free of stress."]}}, "thermal_conductivity": {"method": "Calculated by the harmonic theory of Allen and Feldman, in r²SCAN+rVV10 without spin, by our plane-wave PAW DFT code. That relaxed the cell's atoms again at its volume, to 0.003 eV/Å, and found its force constants by perturbation theory, at 500 eV and the k-point (¼, ¼, ¼). They were interpolated to 4×4×4 wavevectors, with the long-ranged forces of the Born charges. A mode's diffusivity sums its couplings to the others by the heat flux, and we gave that sum's delta function a Gaussian's standard deviation of 2.5 meV, which is four spacings of the lower half of the modes. The modes have Bose–Einstein statistics, and the structure is frozen at every temperature. Anharmonicity, the long free paths of sound waves, any electrons' heat and a film's interfaces are left out.", "known_error": "It failed its check, and can read far too low. For 17 films of silicon nitride, silicon and carbon at room temperature, it gave a median 0.7 of the measured value, and 0.4 to 1.0 for eight in ten. It told them apart no better than one constant does. Hydrogenated silicon came out at a third of the measured value, and a bulk diamond-like carbon at under a tenth. Three carbon films read 0.8 to 1.5 at room temperature, and 0.4 to 0.9 at 100 K.", "cautions": ["Some of these results are doubtful; see the notes after them."], "at_300_k_w_per_m_k": 1.73, "along_x_y_and_z_at_300_k_w_per_m_k": [1.8, 1.52, 1.86], "by_temperature_w_per_m_k": {"100 K": 0.44, "150 K": 0.809, "200 K": 1.16, "250 K": 1.47, "300 K": 1.73, "400 K": 2.12, "500 K": 2.39, "600 K": 2.57}, "notes_on_the_results": {"cautions": ["In this cell, halving or doubling the Gaussian changes the value at 100 K by 31%."]}}, "dielectric_response": {"method": "Perturbation theory in r²SCAN+rVV10 by our DFT code, on a shifted 2×2×2 mesh, with the ions' part from the harmonic modes at Γ. One soft mode can dominate that part in a cell.", "known_error": "These weren't checked against measurements, and defect levels in a quenched cell's gap can inflate them. In 16 cells the electronic constant was a median 7% above that of a method in VASP, and the static one 11%.", "electronic_dielectric_constant": 4.78, "static_dielectric_constant": 7.86, "mean_born_charges_e": {"B": 1.68, "H": -0.01, "N": -2.0}}, "notes_on_the_results": {"remarks": ["3 of the 6 melts ended with crystallites or stacked layers, and are left out."]}, "run_times": ["r²SCAN+rVV10 relaxation, perturbation theory with a field and Allen–Feldman sums in our DFT code (130 atoms): 439 s on 16 vCPUs (AMD EPYC)."]}